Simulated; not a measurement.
{"formula": "Hf3Pt2Si3", "space_group": "Cmcm", "property": "relaxed structure and formation energy", "method": {"name": "r²SCAN", "program": "dft", "known_error": "On alloys and other crystals with few anions or none in our tests, it missed measured formation enthalpies by 0.05 eV per atom and volumes by 1.5% on average. Its competing phases and elements may have used any of our builds. Put on one zero, their energies agreed within 0.13 meV per atom in nine of ten, but about one magnetic run in fifty ended in another state."}, "notes": ["A learned potential took the relaxation's first steps, and DFT finished it. No distortion of lower symmetry was looked for, except any that an order of spins or orbitals brings, so the crystal may be unstable against one.", "The values with spin–orbit coupling rest on a further run, with no atom moved. All the others leave it out.", "The hull is built from a list of measured and predicted phases of these elements, in the same method. Most of those were relaxed by a learned potential and then loosely by DFT, which in a few left the potential's cell as it was.", "In our tests the cohesive energies of 22 transition metals missed by 0.4 eV per atom on average, and a compound carries its elements' errors in proportion.", "The states at the Fermi level are averaged over about 0.1 eV.", "A label such as Hf1 counts that element's sites, in the structure's order.", "The formation energy is relative to hcp Hf, fcc Pt and diamond Si.", "Our list of phases has no other structure of this formula, so none was compared."], "values": {"formation_energy_eV_per_atom": -1.052, "energy_above_hull_meV_per_atom": 34, "cohesive_energy_eV_per_atom": 6.61, "band_gap_eV": 0.0, "states_at_fermi_level_per_eV_per_atom": 0.34, "unenhanced_sommerfeld_coefficient_mJ_per_K2_per_mol_of_atoms": 0.81, "density_g_per_cm3": 12.77, "volume_Å3_per_atom": 16.42, "magnetic_order": "none", "formation_energy_with_spin_orbit_eV_per_atom": -1.045, "band_gap_with_spin_orbit_eV": 0.0, "states_at_fermi_level_with_spin_orbit_per_eV_per_atom": 0.36, "dimensions_of_bonding": 3, "is_polar": false, "nearest_neighbours_Å": {"Si–Si": 2.33, "Pt–Si": 2.42, "Hf–Si": 2.71}, "neighbours": {"Hf1": "5 Si (2 at 2.75, 1 at 2.92 and 2 at 2.96 Å), 4 Pt at 2.99 Å and 6 Hf (4 at 3.31 and 2 at 3.48 Å)", "Hf2": "6 Si (2 at 2.71, 2 at 2.81 and 2 at 2.91 Å), 4 Pt (2 at 2.96, 1 at 2.98 and 1 at 3.21 Å) and 5 Hf at 3.31 to 3.48 Å", "Pt": "4 Si (2 at 2.42, 1 at 2.47 and 1 at 2.49 Å), 6 Hf at 2.96 to 3.21 Å and 2 Pt at 3.12 Å", "Si1": "2 Pt at 2.47 Å and 7 Hf (4 at 2.71, 1 at 2.92 and 2 at 2.96 Å)", "Si2": "1 Si at 2.33 Å, 3 Pt (2 at 2.42 and 1 at 2.49 Å) and 5 Hf (1 at 2.75, 2 at 2.81 and 2 at 2.91 Å)"}, "lowest_mixture_of_other_formulas": [{"formula": "HfPtSi", "space_group": "Pnma", "share_of_atoms": 0.75, "formation_energy_eV_per_atom": -1.163, "structure_is_from": "the Materials Project"}, {"formula": "HfSi", "space_group": "Pnma", "share_of_atoms": 0.25, "formation_energy_eV_per_atom": -0.857, "structure_is_from": "the Materials Project"}], "energy_above_that_mixture_meV_per_atom": 34}, "structure": {"cell": {"a": 3.929, "b": 10.268, "c": 13.025}, "sites": [["Hf", "4c", 0, 0.1373, 0.25], ["Hf", "8f", 0, 0.4351, 0.1218], ["Pt", "8f", 0, 0.2772, 0.5907], ["Si", "4c", 0, 0.8528, 0.25], ["Si", "8f", 0, 0.1012, 0.0408]], "relaxed_in": "r²SCAN", "before_relaxation": {"source": "a guess, made by putting other elements into another crystal's structure, and relaxing or resizing it with learned potentials", "space_group": "Cmcm", "cell": {"a": 3.964, "b": 10.113, "c": 13.148}, "sites": [["Hf", "4c", 0, 0.1365, 0.25], ["Hf", "8f", 0, 0.4339, 0.1207], ["Pt", "8f", 0, 0.2804, 0.5973], ["Si", "4c", 0, 0.8582, 0.25], ["Si", "8f", 0, 0.1058, 0.0376]]}}, "notes_on_the_results": {"notes": ["The relaxed crystal is itself among the listed phases, one built by analogy with a form of Hf₃Ni₂Si₃.", "No lower state came from starting with parallel spins."]}, "run_times": {"relaxation_and_ground_state": ["The learned potential PET-MAD, first guess at the structure, which DFT may not use (16 atoms): 19 s on 4 vCPUs (AMD EPYC).", "r²SCAN single point, 2 runs (16 atoms): 30 s (40 k-points, spin-polarised) and 32 s (180 k-points, light settings) on 4 vCPUs (Intel Xeon).", "r²SCAN single point, 3 runs (16 atoms): from 8 s (180 k-points, spin-polarised, light settings) to 37 s (450 k-points) on 16 vCPUs, summing to 67 s.", "r²SCAN relaxation (16 atoms, 180 k-points, 7 steps): 14 s on 16 vCPUs (AMD EPYC).", "r²SCAN single point with band energies (16 atoms, 160 k-points, bands at 198 k-points): 42 s on 16 vCPUs (Intel Xeon).", "r²SCAN single point with density of states (16 atoms, 96 k-points, 768-point k-mesh for the density of states): 9 s on 16 vCPUs (AMD EPYC).", "r²SCAN+SOC single point with density of states (16 atoms, 96 k-points, 768-point k-mesh for the density of states): 1.7 min on 16 vCPUs (Intel Xeon).", "Together these used 68 vCPU-minutes."]}}